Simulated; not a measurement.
{"material": "Zr₂Si on 4H-SiC(000-1)", "family": "contacts to silicon carbide", "design": {"semiconductor": "4H-SiC", "face": "(000-1)", "contact": "Zr2Si"}, "name": "Zr₂Si on 4H-SiC(000-1)", "semiconductor": "4H-SiC", "semiconductor_face": "(000-1)", "contact": "Zr2Si", "contact_structure": "relaxed from COD 2310931", "contact_space_group": "I4/mcm", "spin": "none, so any magnetic order is left out", "terminating_element": null, "segregated_element": null, "method": "Periodic cells of alternating semiconductor and contact, each with two interfaces and its own orientation of the contact, which takes the strain. The learned potential PET-MAD chose each cell's endings and arrangement. Our DFT code then relaxed all but the semiconductor's middle in r²SCAN (PAW, 480 eV). A barrier joins r²SCAN's Fermi level to the bulk's HSE06 band edges through the electrostatic potential in that middle, with spin–orbit coupling in the valence edge. It is the named face's, and the interface energy is the mean of that face's and the opposite one's. The interface energy is against the bulk semiconductor and the strained contact, whose strain energy is the learned potential's, at the chemical potentials given, which are in the middle of any range that is left free, and against the pure element for any added atoms. That with no reservoir has each cell at the potentials that favour it least, of those that the two crystals allow. A relaxation has settled once its forces are under 0.12 eV/Å and the next step promises under 0.03 eV, or once they are under 0.35 eV/Å and two steps have gained under 0.03 eV.", "check_against_measurements": {"summary": "This method failed its comparison with measurements on such contacts. Against 8 published barriers of cleanly laid or reacted contacts on bare 6H-SiC, it was 0.39 eV off (root mean square), and 0.18 eV too high on average. Seven more, on oxygen-covered 3C-SiC, were 0.71 eV too low. Over all 15, the difference between two contacts was 0.51 eV off, which is worse than the 0.41 eV of predicting none, and had the right sign in only 12 of 23 pairs that differ by 0.2 eV or more. Most compounds, and interface energies, are unchecked. The calculated gaps are 0.11 to 0.14 eV under the measured ones in Hara's thesis (Kyoto University). So these values are this method's, and aren't known to be a real contact's.", "properties": {}}, "notes": ["on this polar face the barrier is rough, as the potential's slope in the semiconductor's middle is followed in a straight line to the face", "every interface is clean and at 0 K; the search lets the outer 3 to 4 Å of each crystal mix, which for a reactive metal can take up most or all of the contact, as that may be only 11 Å thick", "the search is short and can miss the lowest arrangement, and the barriers have no image lowering or band bending", "the k-mesh is shifted to leave out the zone's centre, so states at a band's very edge aren't sampled; a negative barrier means that the Fermi level lies in the band, and its size is rough", "VASP supplied the band edges' small steps from the k-mesh to the true extrema, and the spin–orbit shift", "the search could add or remove outer atoms, so the element that meets the contact needn't be the one that usually ends this face"], "electron_barrier_eV": 1.44, "hole_barrier_eV": 1.7, "hse06_band_gap_eV": 3.14, "interface_energy_J_per_m2": 1.66, "interface_energy_with_no_reservoir_J_per_m2": 1.83, "values_are": "means over the cells", "cells_without_a_result": 0, "barrier_standard_error_eV": 0.16, "barrier_standard_error_is": "from the 0.27 eV by which such a contact's cells usually scatter", "chemical_potentials_against_the_elements_eV": {"Si": -0.36, "C": -0.36, "Zr": -1.08}, "cells": [{"contact_face": "(110)", "contact_strains_percent": [0.6, -1.6], "area_angstrom2": 24.6, "formula": "C24Si30Zr14", "electron_barrier_eV": 1.27, "hole_barrier_eV": 1.86, "interface_energy_J_per_m2": 1.54, "rough_electron_barrier_at_the_opposite_face_eV": 1.39, "k_mesh": [6, 6, 1], "largest_force_eV_per_angstrom": 0.066, "relaxation_settled": true, "thickest_mixed_layer_angstrom": 0.0, "contact_atoms": 20, "contact_atoms_over_3.6_angstrom_from_the_semiconductors": 14, "structure_from_the_learned_potential": {"lattice_angstrom": [[4.614, 2.664, 0.0], [-4.614, 2.664, 0.0], [0.77, 1.325, 35.874]], "species": ["Zr", "Si", "Si", "Zr", "Zr", "Zr", "Si", "Si", "Si", "C", "C", "C", "Si", "Si", "Si", "C", "C", "C", "Si", "Si", "Si", "C", "C", "C", "Si", "Si", "Si", "C", "C", "C", "Si", "Si", "Si", "C", "C", "C", "Si", "Si", "Si", "C", "C", "C", "Si", "Si", "Si", "C", "C", "C", "Si", "Si", "Si", "C", "C", "C", "Zr", "Zr", "Zr", "Si", "Si", "Zr", "Zr", "Zr", "Zr", "Si", "Si", "Zr", "Zr", "Zr"], "cartesian_positions_angstrom": [[-0.772, 0.453, -13.003], [-0.768, 3.117, -12.185], [1.536, 1.785, -12.185], [-3.075, 1.785, -11.004], [3.088, 1.815, -9.92], [-0.02, 1.758, -9.918], [-3.072, 3.492, -7.878], [0.055, 3.581, -7.877], [3.023, 3.585, -7.858], [0.004, 1.778, -7.297], [-1.537, 4.439, -7.298], [1.535, 4.443, -7.164], [0.001, 1.779, -5.374], [1.537, 4.442, -5.308], [-1.538, 4.441, -5.374], [1.538, 0.9, -4.728], [-1.529, 0.885, -4.729], [-0.008, 3.549, -4.728], [1.538, 0.888, -2.832], [-1.538, 0.888, -2.832], [0.0, 3.552, -2.832], [-1.538, 2.664, -2.209], [0.0, 0.0, -2.209], [1.538, 2.664, -2.209], [-1.538, 2.664, -0.315], [0.0, 0.0, -0.315], [1.538, 2.664, -0.315], [1.538, 0.888, 0.315], [-1.538, 0.888, 0.315], [0.0, 3.552, 0.315], [1.538, 0.888, 2.203], [-1.538, 0.888, 2.203], [0.0, 3.552, 2.203], [0.0, 1.776, 2.826], [1.538, 4.44, 2.826], [-1.538, 4.44, 2.826], [-0.0, 1.776, 4.72], [1.538, 4.438, 4.719], [-1.538, 4.439, 4.719], [1.538, 0.886, 5.354], [-1.538, 0.887, 5.355], [-0.0, 3.551, 5.356], [-0.0, 3.552, 7.237], [3.073, 3.547, 7.236], [-3.074, 3.548, 7.236], [1.535, 2.659, 7.859], [-0.0, 0.001, 7.86], [-1.535, 2.658, 7.861], [1.496, 2.641, 9.75], [-1.495, 2.637, 9.751], [-0.004, 0.044, 9.751], [-3.063, 3.542, 10.394], [0.003, 3.573, 10.404], [3.056, 3.534, 10.405], [-3.067, 1.789, 12.033], [-1.547, 4.424, 12.037], [0.01, 1.771, 13.213], [0.006, 4.434, 14.278], [2.316, 3.109, 14.28], [-2.305, 3.109, 15.094], [0.737, 3.047, 16.63], [-0.728, 0.507, 16.631], [-2.306, 3.109, 18.108], [2.309, 3.109, 18.987], [0.002, 4.44, 18.988], [0.002, 1.777, 19.873], [-1.571, 4.382, 21.349], [-3.039, 1.84, 21.349]]}, "structure_relaxed_in_r2scan": {"lattice_angstrom": [[4.614, 2.664, 0.0], [-4.614, 2.664, 0.0], [0.798, 1.314, 35.843]], "species": ["Zr", "Si", "Si", "Zr", "Zr", "Zr", "Si", "Si", "Si", "C", "C", "C", "Si", "Si", "Si", "C", "C", "C", "Si", "Si", "Si", "C", "C", "C", "Si", "Si", "Si", "C", "C", "C", "Si", "Si", "Si", "C", "C", "C", "Si", "Si", "Si", "C", "C", "C", "Si", "Si", "Si", "C", "C", "C", "Si", "Si", "Si", "C", "C", "C", "Zr", "Zr", "Zr", "Si", "Si", "Zr", "Zr", "Zr", "Zr", "Si", "Si", "Zr", "Zr", "Zr"], "cartesian_positions_angstrom": [[-0.782, 0.451, -13.002], [-0.777, 3.111, -12.18], [1.53, 1.781, -12.183], [-3.082, 1.78, -11.027], [3.1, 1.811, -9.908], [-0.02, 1.738, -9.908], [-3.072, 3.48, -7.896], [0.066, 3.586, -7.895], [3.008, 3.592, -7.87], [0.001, 1.776, -7.295], [-1.536, 4.44, -7.295], [1.534, 4.444, -7.158], [0.002, 1.775, -5.375], [1.537, 4.44, -5.312], [-1.537, 4.439, -5.375], [1.539, 0.897, -4.723], [-1.529, 0.884, -4.724], [-0.009, 3.546, -4.724], [1.538, 0.888, -2.832], [-1.538, 0.888, -2.832], [0.0, 3.552, -2.832], [-1.538, 2.664, -2.209], [0.0, 0.0, -2.209], [1.538, 2.664, -2.209], [-1.538, 2.664, -0.315], [0.0, 0.0, -0.315], [1.538, 2.664, -0.315], [1.538, 0.888, 0.315], [-1.538, 0.888, 0.315], [0.0, 3.552, 0.315], [1.538, 0.888, 2.203], [-1.538, 0.888, 2.203], [0.0, 3.552, 2.203], [0.0, 1.776, 2.826], [1.538, 4.44, 2.826], [-1.538, 4.44, 2.826], [-0.003, 1.778, 4.721], [1.534, 4.441, 4.719], [-1.541, 4.442, 4.719], [1.536, 0.889, 5.352], [-1.543, 0.891, 5.354], [-0.005, 3.555, 5.354], [-0.006, 3.559, 7.241], [3.067, 3.554, 7.241], [-3.082, 3.556, 7.238], [1.526, 2.664, 7.859], [-0.006, 0.011, 7.859], [-1.543, 2.668, 7.864], [1.499, 2.646, 9.756], [-1.498, 2.641, 9.761], [-0.004, 0.039, 9.756], [-3.067, 3.545, 10.413], [0.002, 3.586, 10.387], [3.048, 3.532, 10.388], [-3.025, 1.773, 12.063], [-1.527, 4.398, 12.061], [0.035, 1.751, 13.4], [0.022, 4.422, 14.306], [2.33, 3.091, 14.312], [-2.291, 3.095, 15.123], [0.748, 3.015, 16.64], [-0.703, 0.504, 16.638], [-2.288, 3.097, 18.118], [2.326, 3.097, 18.987], [0.019, 4.428, 18.981], [0.021, 1.764, 19.878], [-1.555, 4.357, 21.328], [-3.02, 1.833, 21.327]]}}, {"contact_face": "(112)", "contact_strains_percent": [-1.1, -1.6], "area_angstrom2": 49.2, "formula": "C54Si68Zr22", "electron_barrier_eV": 1.33, "hole_barrier_eV": 1.81, "interface_energy_J_per_m2": 1.62, "rough_electron_barrier_at_the_opposite_face_eV": 1.39, "k_mesh": [6, 4, 1], "largest_force_eV_per_angstrom": 0.113, "relaxation_settled": true, "thickest_mixed_layer_angstrom": 0.0, "contact_atoms": 34, "contact_atoms_over_3.6_angstrom_from_the_semiconductors": 20, "structure_from_the_learned_potential": {"lattice_angstrom": [[4.614, 2.664, 0.0], [-4.614, 7.991, 0.0], [2.838, -3.691, 36.408]], "species": ["Zr", "Si", "Si", "Zr", "Zr", "Zr", "Si", "Si", "Zr", "Zr", "Si", "Si", "Si", "Si", "Si", "Si", "Si", "C", "C", "C", "C", "C", "C", "Si", "Si", "Si", "Si", "Si", "Si", "C", "C", "C", "C", "C", "C", "Si", "Si", "Si", "Si", "Si", "Si", "C", "C", "C", "C", "C", "C", "Si", "Si", "Si", "Si", "Si", "Si", "C", "C", "C", "C", "C", "C", "Si", "Si", "Si", "Si", "Si", "Si", "C", "C", "C", "C", "C", "C", "Si", "Si", "Si", "Si", "Si", "Si", "C", "C", "C", "C", "C", "C", "Si", "Si", "Si", "Si", "Si", "Si", "C", "C", "C", "C", "C", "C", "Si", "Si", "Si", "Si", "Si", "Si", "C", "C", "C", "C", "C", "C", "Si", "Si", "Si", "Si", "Si", "Si", "C", "C", "C", "C", "C", "C", "Zr", "Zr", "Si", "Si", "Si", "Zr", "Zr", "Zr", "Zr", "Si", "Si", "Zr", "Zr", "Si", "Si", "Zr", "Zr", "Zr", "Zr", "Si", "Si", "Zr", "Zr", "Zr", "Zr"], "cartesian_positions_angstrom": [[0.416, 0.312, -14.942], [-1.472, 8.914, -14.918], [0.836, 4.921, -14.916], [-1.058, 2.867, -14.942], [-1.544, 6.211, -14.186], [1.939, 2.893, -13.298], [-2.564, 8.214, -12.662], [-0.316, 4.328, -12.666], [1.647, 6.166, -12.521], [0.011, 8.996, -12.52], [-0.369, 1.57, -12.496], [-3.062, 5.336, -10.453], [1.554, 2.675, -10.428], [-0.027, 5.271, -10.382], [-1.604, 8.0, -10.381], [-0.011, 0.112, -10.363], [-1.446, 2.602, -10.362], [-0.018, 8.908, -9.875], [1.552, 6.188, -9.873], [-1.541, 6.216, -9.792], [1.536, 0.924, -9.703], [0.029, 3.536, -9.703], [3.063, 3.547, -9.664], [-0.007, 8.895, -7.923], [1.547, 6.208, -7.923], [-1.541, 6.217, -7.89], [1.536, 0.902, -7.839], [0.01, 3.548, -7.839], [3.072, 3.552, -7.816], [0.007, 7.11, -7.306], [-1.546, 4.442, -7.272], [-3.082, 7.099, -7.273], [-1.529, 9.76, -7.234], [1.535, 4.457, -7.234], [0.0, 1.78, -7.214], [-1.531, 9.762, -5.344], [0.002, 1.778, -5.333], [0.004, 7.107, -5.376], [-3.078, 7.1, -5.362], [1.536, 4.451, -5.344], [-1.543, 4.442, -5.362], [0.005, 8.874, -4.725], [1.541, 0.883, -4.72], [1.535, 6.224, -4.725], [-1.534, 6.218, -4.737], [3.073, 3.552, -4.718], [-0.003, 3.558, -4.72], [0.0, 8.879, -2.832], [1.538, 0.888, -2.832], [1.538, 6.215, -2.832], [-1.538, 6.215, -2.832], [3.076, 3.552, -2.832], [0.0, 3.552, -2.832], [-3.076, 5.327, -2.209], [-1.538, 7.991, -2.209], [-1.538, 2.664, -2.209], [0.0, 5.327, -2.209], [0.0, 0.0, -2.209], [1.538, 2.664, -2.209], [-3.076, 5.327, -0.315], [-1.538, 7.991, -0.315], [-1.538, 2.664, -0.315], [0.0, 5.327, -0.315], [0.0, 0.0, -0.315], [1.538, 2.664, -0.315], [0.0, 8.879, 0.315], [1.538, 0.888, 0.315], [1.538, 6.215, 0.315], [-1.538, 6.215, 0.315], [3.076, 3.552, 0.315], [0.0, 3.552, 0.315], [0.0, 8.879, 2.203], [1.538, 0.888, 2.203], [1.538, 6.215, 2.203], [-1.538, 6.215, 2.203], [3.076, 3.552, 2.203], [0.0, 3.552, 2.203], [-1.538, 9.767, 2.826], [0.0, 1.776, 2.826], [0.0, 7.103, 2.826], [-3.076, 7.103, 2.826], [1.538, 4.44, 2.826], [-1.538, 4.44, 2.826], [-1.536, 9.765, 4.717], [0.003, 1.777, 4.718], [-0.005, 7.1, 4.724], [-3.075, 7.1, 4.724], [1.539, 4.441, 4.717], [-1.54, 4.44, 4.724], [0.0, 8.874, 5.356], [1.542, 0.887, 5.35], [1.533, 6.217, 5.355], [-1.542, 6.211, 5.372], [3.077, 3.55, 5.341], [0.003, 3.555, 5.35], [3.076, 3.549, 7.22], [-0.004, 8.87, 7.241], [1.531, 6.213, 7.24], [0.004, 3.553, 7.235], [1.544, 0.887, 7.236], [-1.545, 6.208, 7.269], [-1.537, 2.666, 7.83], [-4.61, 7.987, 7.831], [1.54, 2.662, 7.86], [-1.537, 7.986, 7.884], [-0.0, 5.326, 7.883], [1.521, 7.979, 7.903], [-1.492, 2.655, 9.707], [0.018, 0.04, 9.708], [1.541, 2.662, 9.757], [-1.514, 8.009, 9.784], [0.03, 5.332, 9.785], [1.517, 7.976, 9.815], [3.105, 3.566, 10.319], [0.011, 3.536, 10.402], [1.534, 0.9, 10.404], [-1.55, 6.203, 10.422], [-0.002, 8.96, 10.438], [1.609, 6.169, 10.438], [-2.895, 7.227, 12.163], [-1.336, 4.524, 12.165], [3.414, 3.753, 12.187], [1.271, 5.36, 12.277], [-0.869, 9.07, 12.278], [1.141, 2.426, 12.688], [0.154, 7.188, 13.902], [2.84, 5.118, 14.523], [4.317, 2.561, 14.52], [0.127, 4.453, 14.537], [-2.229, 8.531, 14.536], [-2.233, 5.809, 15.217], [1.341, 2.545, 16.087], [-1.008, 3.85, 16.833], [-3.316, 7.85, 16.832], [-0.588, 8.448, 16.839], [0.872, 5.917, 16.841], [3.548, 3.82, 17.571], [-2.081, 5.897, 18.439], [0.172, 9.869, 19.161], [2.486, 5.863, 19.163], [0.606, 3.792, 19.18], [2.052, 1.288, 19.182], [0.12, 7.169, 19.912], [3.718, 3.918, 20.781]]}, "structure_relaxed_in_r2scan": {"lattice_angstrom": [[4.614, 2.664, 0.0], [-4.614, 7.991, 0.0], [2.835, -3.695, 36.371]], "species": ["Zr", "Si", "Si", "Zr", "Zr", "Zr", "Si", "Si", "Zr", "Zr", "Si", "Si", "Si", "Si", "Si", "Si", "Si", "C", "C", "C", "C", "C", "C", "Si", "Si", "Si", "Si", "Si", "Si", "C", "C", "C", "C", "C", "C", "Si", "Si", "Si", "Si", "Si", "Si", "C", "C", "C", "C", "C", "C", "Si", "Si", "Si", "Si", "Si", "Si", "C", "C", "C", "C", "C", "C", "Si", "Si", "Si", "Si", "Si", "Si", "C", "C", "C", "C", "C", "C", "Si", "Si", "Si", "Si", "Si", "Si", "C", "C", "C", "C", "C", "C", "Si", "Si", "Si", "Si", "Si", "Si", "C", "C", "C", "C", "C", "C", "Si", "Si", "Si", "Si", "Si", "Si", "C", "C", "C", "C", "C", "C", "Si", "Si", "Si", "Si", "Si", "Si", "C", "C", "C", "C", "C", "C", "Zr", "Zr", "Si", "Si", "Si", "Zr", "Zr", "Zr", "Zr", "Si", "Si", "Zr", "Zr", "Si", "Si", "Zr", "Zr", "Zr", "Zr", "Si", "Si", "Zr", "Zr", "Zr", "Zr"], "cartesian_positions_angstrom": [[0.385, 0.289, -14.95], [-1.499, 8.909, -14.873], [0.814, 4.904, -14.873], [-1.096, 2.855, -14.952], [-1.556, 6.206, -14.192], [1.98, 2.92, -13.275], [-2.596, 8.208, -12.69], [-0.34, 4.306, -12.691], [1.636, 6.185, -12.509], [0.022, 8.979, -12.509], [-0.329, 1.593, -12.54], [-3.064, 5.335, -10.461], [1.587, 2.693, -10.45], [-0.048, 5.263, -10.402], [-1.619, 7.983, -10.402], [-0.012, 0.126, -10.371], [-1.435, 2.592, -10.37], [-0.027, 8.906, -9.88], [1.548, 6.18, -9.88], [-1.546, 6.212, -9.787], [1.54, 0.926, -9.703], [0.033, 3.537, -9.703], [3.078, 3.553, -9.642], [-0.007, 8.896, -7.922], [1.548, 6.202, -7.922], [-1.541, 6.214, -7.895], [1.537, 0.906, -7.848], [0.014, 3.543, -7.848], [3.078, 3.554, -7.813], [0.009, 7.109, -7.301], [-1.543, 4.438, -7.268], [-3.08, 7.101, -7.268], [-1.527, 9.76, -7.226], [1.536, 4.453, -7.226], [0.005, 1.78, -7.201], [-1.531, 9.761, -5.344], [0.004, 1.779, -5.332], [0.005, 7.107, -5.377], [-3.079, 7.1, -5.364], [1.536, 4.45, -5.344], [-1.544, 4.44, -5.364], [0.005, 8.874, -4.721], [1.542, 0.883, -4.715], [1.536, 6.223, -4.721], [-1.534, 6.218, -4.736], [3.074, 3.551, -4.713], [-0.003, 3.558, -4.715], [0.0, 8.879, -2.832], [1.538, 0.888, -2.832], [1.538, 6.215, -2.832], [-1.538, 6.215, -2.832], [3.076, 3.552, -2.832], [0.0, 3.552, -2.832], [-3.076, 5.327, -2.209], [-1.538, 7.991, -2.209], [-1.538, 2.664, -2.209], [0.0, 5.327, -2.209], [0.0, 0.0, -2.209], [1.538, 2.664, -2.209], [-3.076, 5.327, -0.315], [-1.538, 7.991, -0.315], [-1.538, 2.664, -0.315], [0.0, 5.327, -0.315], [0.0, 0.0, -0.315], [1.538, 2.664, -0.315], [0.0, 8.879, 0.315], [1.538, 0.888, 0.315], [1.538, 6.215, 0.315], [-1.538, 6.215, 0.315], [3.076, 3.552, 0.315], [0.0, 3.552, 0.315], [0.0, 8.879, 2.203], [1.538, 0.888, 2.203], [1.538, 6.215, 2.203], [-1.538, 6.215, 2.203], [3.076, 3.552, 2.203], [0.0, 3.552, 2.203], [-1.538, 9.767, 2.826], [0.0, 1.776, 2.826], [0.0, 7.103, 2.826], [-3.076, 7.103, 2.826], [1.538, 4.44, 2.826], [-1.538, 4.44, 2.826], [-1.535, 9.766, 4.719], [0.004, 1.777, 4.721], [-0.002, 7.101, 4.724], [-3.075, 7.102, 4.725], [1.539, 4.441, 4.719], [-1.538, 4.44, 4.725], [0.001, 8.875, 5.353], [1.544, 0.888, 5.35], [1.536, 6.217, 5.353], [-1.541, 6.213, 5.367], [3.078, 3.552, 5.341], [0.004, 3.555, 5.35], [3.08, 3.553, 7.226], [0.002, 8.876, 7.243], [1.537, 6.217, 7.243], [0.011, 3.556, 7.24], [1.548, 0.893, 7.24], [-1.539, 6.213, 7.268], [-1.531, 2.668, 7.834], [-4.605, 7.993, 7.833], [1.547, 2.668, 7.862], [-1.53, 7.992, 7.878], [0.006, 5.331, 7.878], [1.525, 7.982, 7.897], [-1.481, 2.658, 9.717], [0.025, 0.048, 9.716], [1.552, 2.67, 9.768], [-1.51, 8.009, 9.782], [0.031, 5.34, 9.781], [1.529, 7.984, 9.814], [3.117, 3.573, 10.329], [0.023, 3.548, 10.398], [1.548, 0.906, 10.398], [-1.545, 6.209, 10.412], [0.001, 8.958, 10.437], [1.609, 6.173, 10.437], [-2.898, 7.222, 12.181], [-1.344, 4.531, 12.181], [3.38, 3.722, 12.219], [1.256, 5.374, 12.284], [-0.867, 9.052, 12.284], [1.082, 2.399, 12.732], [0.165, 7.196, 13.934], [2.836, 5.131, 14.517], [4.327, 2.551, 14.518], [0.131, 4.445, 14.534], [-2.235, 8.542, 14.534], [-2.215, 5.821, 15.185], [1.326, 2.539, 16.088], [-1.025, 3.85, 16.84], [-3.327, 7.838, 16.841], [-0.602, 8.435, 16.842], [0.855, 5.912, 16.842], [3.516, 3.803, 17.558], [-2.083, 5.898, 18.446], [0.158, 9.861, 19.134], [2.47, 5.856, 19.135], [0.594, 3.784, 19.16], [2.04, 1.282, 19.159], [0.116, 7.167, 19.903], [3.702, 3.91, 20.742]]}}, {"contact_face": "(101)", "contact_strains_percent": [3.1, -1.1], "area_angstrom2": 57.4, "formula": "C56Si76Zr31", "electron_barrier_eV": 1.71, "hole_barrier_eV": 1.43, "interface_energy_J_per_m2": 1.81, "rough_electron_barrier_at_the_opposite_face_eV": 1.16, "k_mesh": [6, 4, 1], "largest_force_eV_per_angstrom": 0.081, "relaxation_settled": true, "thickest_mixed_layer_angstrom": 0.7, "contact_atoms": 46, "contact_atoms_over_3.6_angstrom_from_the_semiconductors": 28, "structure_from_the_learned_potential": {"lattice_angstrom": [[4.614, 2.664, 0.0], [-7.689, 7.991, 0.0], [-1.88, -0.286, 37.54]], "species": ["Zr", "Zr", "Si", "Si", "Zr", "Zr", "Zr", "Zr", "Si", "Si", "Zr", "Zr", "Si", "Si", "Si", "Si", "Si", "Si", "Si", "Si", "Si", "C", "C", "C", "C", "C", "C", "C", "Si", "Si", "Si", "Si", "Si", "Si", "Si", "C", "C", "C", "C", "C", "C", "C", "Si", "Si", "Si", "Si", "Si", "Si", "Si", "C", "C", "C", "C", "C", "C", "C", "Si", "Si", "Si", "Si", "Si", "Si", "Si", "C", "C", "C", "C", "C", "C", "C", "Si", "Si", "Si", "Si", "Si", "Si", "Si", "C", "C", "C", "C", "C", "C", "C", "Si", "Si", "Si", "Si", "Si", "Si", "Si", "C", "C", "C", "C", "C", "C", "C", "Si", "Si", "Si", "Si", "Si", "Si", "Si", "C", "C", "C", "C", "C", "C", "C", "Si", "Si", "Si", "Si", "Si", "Si", "Si", "C", "C", "C", "C", "C", "C", "C", "Zr", "Si", "Si", "Si", "Zr", "Si", "Zr", "Zr", "Zr", "Si", "Zr", "Si", "Zr", "Zr", "Zr", "Si", "Si", "Zr", "Zr", "Zr", "Zr", "Si", "Si", "Zr", "Zr", "Zr", "Zr", "Si", "Si", "Zr", "Zr", "Zr", "Zr", "Si", "Si", "Zr", "Zr"], "cartesian_positions_angstrom": [[-0.286, 0.578, -15.611], [-1.894, 5.88, -15.544], [0.811, 6.49, -15.211], [-5.275, 9.2, -15.202], [-5.234, 6.318, -14.993], [0.941, 3.655, -14.97], [-1.699, 2.974, -13.404], [-3.335, 8.342, -13.268], [3.159, 2.863, -13.162], [-3.228, 5.416, -12.994], [-0.648, 6.198, -12.729], [1.195, 0.978, -12.631], [-5.441, 6.418, -12.453], [0.85, 3.874, -12.366], [-4.621, 7.957, -10.458], [-1.524, 2.674, -10.462], [4.521, 2.652, -10.444], [-3.064, 5.308, -10.447], [-1.506, 8.024, -10.382], [1.486, 2.748, -10.326], [0.084, 5.258, -10.306], [1.507, 0.892, -9.894], [-1.508, 6.214, -9.866], [-3.092, 8.869, -9.818], [3.054, 3.566, -9.751], [-4.575, 6.215, -9.741], [-3.038, 3.565, -9.741], [-0.04, 3.539, -9.627], [1.522, 0.891, -7.923], [-3.084, 8.879, -7.895], [-1.526, 6.216, -7.896], [-4.595, 6.213, -7.863], [3.07, 3.561, -7.867], [-3.062, 3.56, -7.858], [-0.012, 3.551, -7.797], [-6.154, 7.11, -7.294], [-4.625, 9.76, -7.285], [-3.061, 7.109, -7.27], [-0.001, 7.104, -7.259], [0.003, 1.76, -7.24], [-1.547, 4.463, -7.229], [1.541, 4.449, -7.23], [0.003, 1.767, -5.346], [-6.153, 7.108, -5.37], [-4.619, 9.763, -5.367], [-0.002, 7.104, -5.354], [-3.07, 7.107, -5.359], [1.541, 4.444, -5.341], [-1.543, 4.451, -5.338], [1.541, 0.884, -4.726], [-4.614, 6.22, -4.737], [-3.076, 8.883, -4.736], [-3.079, 3.556, -4.718], [-1.539, 6.223, -4.718], [3.075, 3.545, -4.724], [-0.002, 3.551, -4.723], [1.538, 0.888, -2.832], [-4.614, 6.215, -2.832], [-3.076, 8.879, -2.832], [-3.076, 3.552, -2.832], [-1.538, 6.215, -2.832], [3.076, 3.552, -2.832], [0.0, 3.552, -2.832], [-4.614, 7.991, -2.209], [-3.076, 5.327, -2.209], [-1.538, 7.991, -2.209], [-1.538, 2.664, -2.209], [0.0, 5.327, -2.209], [0.0, 0.0, -2.209], [1.538, 2.664, -2.209], [-4.614, 7.991, -0.315], [-3.076, 5.327, -0.315], [-1.538, 7.991, -0.315], [-1.538, 2.664, -0.315], [0.0, 5.327, -0.315], [0.0, 0.0, -0.315], [1.538, 2.664, -0.315], [1.538, 0.888, 0.315], [-4.614, 6.215, 0.315], [-3.076, 8.879, 0.315], [-3.076, 3.552, 0.315], [-1.538, 6.215, 0.315], [3.076, 3.552, 0.315], [0.0, 3.552, 0.315], [1.538, 0.888, 2.203], [-4.614, 6.215, 2.203], [-3.076, 8.879, 2.203], [-3.076, 3.552, 2.203], [-1.538, 6.215, 2.203], [3.076, 3.552, 2.203], [0.0, 3.552, 2.203], [0.0, 1.776, 2.826], [-6.152, 7.103, 2.826], [-4.614, 9.767, 2.826], [0.0, 7.103, 2.826], [-3.076, 7.103, 2.826], [1.538, 4.44, 2.826], [-1.538, 4.44, 2.826], [-0.0, 1.786, 4.725], [-6.16, 7.1, 4.722], [-4.609, 9.767, 4.725], [-0.003, 7.104, 4.729], [-3.086, 7.095, 4.724], [1.54, 4.437, 4.725], [-1.525, 4.437, 4.711], [1.541, 0.885, 5.346], [-4.634, 6.22, 5.372], [-3.076, 8.865, 5.369], [-3.063, 3.562, 5.333], [-1.548, 6.21, 5.327], [3.084, 3.55, 5.354], [0.005, 3.556, 5.363], [1.534, 0.905, 7.22], [-1.555, 6.173, 7.212], [-3.009, 3.522, 7.221], [3.09, 3.568, 7.251], [-3.046, 8.856, 7.268], [-4.662, 6.211, 7.279], [-0.01, 3.586, 7.288], [0.023, 5.372, 7.798], [1.541, 2.677, 7.827], [-3.062, 10.629, 7.848], [-3.11, 5.349, 7.879], [-1.506, 2.654, 7.903], [-1.542, 7.91, 7.925], [-4.61, 8.012, 7.93], [0.207, 6.913, 9.509], [1.389, 2.527, 9.728], [-2.873, 10.437, 9.755], [-5.196, 8.394, 9.749], [-2.877, 7.189, 9.864], [-1.559, 4.886, 10.168], [-1.431, 2.162, 10.224], [-5.694, 6.611, 11.657], [0.522, 4.096, 11.733], [-1.028, 6.489, 12.007], [3.26, 1.881, 11.997], [0.558, 1.242, 12.065], [-2.945, 4.459, 12.445], [-1.521, 2.096, 13.672], [-3.127, 7.443, 13.641], [-5.022, 5.406, 14.073], [1.211, 2.719, 14.043], [-0.339, 5.186, 14.473], [-6.494, 7.854, 14.384], [-2.906, 4.483, 15.763], [-4.431, 9.809, 15.736], [-4.397, 6.951, 16.1], [1.78, 4.281, 16.131], [-1.693, 7.581, 16.512], [-0.129, 2.239, 16.505], [-0.337, 5.191, 17.8], [-6.49, 7.86, 17.782], [-3.788, 8.49, 18.182], [-2.244, 3.152, 18.19], [-3.741, 5.623, 18.557], [2.422, 2.955, 18.552], [-1.68, 7.572, 19.873], [-0.129, 2.245, 19.864], [-3.176, 10.04, 20.223], [-1.661, 4.722, 20.251], [-5.074, 7.998, 20.669], [1.067, 5.339, 20.679]]}, "structure_relaxed_in_r2scan": {"lattice_angstrom": [[4.614, 2.664, 0.0], [-7.689, 7.991, 0.0], [-1.863, -0.285, 37.516]], "species": ["Zr", "Zr", "Si", "Si", "Zr", "Zr", "Zr", "Zr", "Si", "Si", "Zr", "Zr", "Si", "Si", "Si", "Si", "Si", "Si", "Si", "Si", "Si", "C", "C", "C", "C", "C", "C", "C", "Si", "Si", "Si", "Si", "Si", "Si", "Si", "C", "C", "C", "C", "C", "C", "C", "Si", "Si", "Si", "Si", "Si", "Si", "Si", "C", "C", "C", "C", "C", "C", "C", "Si", "Si", "Si", "Si", "Si", "Si", "Si", "C", "C", "C", "C", "C", "C", "C", "Si", "Si", "Si", "Si", "Si", "Si", "Si", "C", "C", "C", "C", "C", "C", "C", "Si", "Si", "Si", "Si", "Si", "Si", "Si", "C", "C", "C", "C", "C", "C", "C", "Si", "Si", "Si", "Si", "Si", "Si", "Si", "C", "C", "C", "C", "C", "C", "C", "Si", "Si", "Si", "Si", "Si", "Si", "Si", "C", "C", "C", "C", "C", "C", "C", "Zr", "Si", "Si", "Si", "Zr", "Si", "Zr", "Zr", "Zr", "Si", "Zr", "Si", "Zr", "Zr", "Zr", "Si", "Si", "Zr", "Zr", "Zr", "Zr", "Si", "Si", "Zr", "Zr", "Zr", "Zr", "Si", "Si", "Zr", "Zr", "Zr", "Zr", "Si", "Si", "Zr", "Zr"], "cartesian_positions_angstrom": [[-0.258, 0.598, -15.61], [-1.872, 5.897, -15.553], [0.83, 6.521, -15.218], [-5.258, 9.251, -15.208], [-5.224, 6.358, -15.01], [0.953, 3.68, -14.974], [-1.669, 3.002, -13.423], [-3.314, 8.321, -13.408], [3.19, 2.864, -13.184], [-3.194, 5.454, -12.994], [-0.572, 6.184, -12.779], [1.236, 0.941, -12.629], [-5.447, 6.388, -12.475], [0.922, 3.843, -12.374], [-4.625, 7.945, -10.462], [-1.527, 2.676, -10.492], [4.514, 2.649, -10.457], [-3.077, 5.298, -10.424], [-1.504, 8.011, -10.384], [1.486, 2.754, -10.315], [0.066, 5.251, -10.322], [1.505, 0.892, -9.896], [-1.526, 6.203, -9.834], [-3.094, 8.862, -9.825], [3.056, 3.565, -9.744], [-4.584, 6.208, -9.722], [-3.054, 3.554, -9.743], [-0.045, 3.533, -9.625], [1.518, 0.886, -7.918], [-3.091, 8.872, -7.902], [-1.532, 6.211, -7.88], [-4.6, 6.211, -7.854], [3.066, 3.559, -7.872], [-3.066, 3.553, -7.861], [-0.019, 3.547, -7.801], [-6.161, 7.104, -7.29], [-4.629, 9.756, -7.282], [-3.066, 7.107, -7.256], [-0.002, 7.099, -7.248], [-0.002, 1.757, -7.238], [-1.549, 4.454, -7.219], [1.536, 4.443, -7.226], [0.001, 1.765, -5.346], [-6.158, 7.106, -5.368], [-4.621, 9.761, -5.367], [-0.003, 7.1, -5.35], [-3.072, 7.106, -5.354], [1.54, 4.442, -5.342], [-1.545, 4.447, -5.335], [1.539, 0.883, -4.726], [-4.617, 6.218, -4.735], [-3.079, 8.882, -4.734], [-3.079, 3.553, -4.714], [-1.54, 6.22, -4.715], [3.074, 3.544, -4.724], [-0.003, 3.549, -4.722], [1.538, 0.888, -2.832], [-4.614, 6.215, -2.832], [-3.076, 8.879, -2.832], [-3.076, 3.552, -2.832], [-1.538, 6.215, -2.832], [3.076, 3.552, -2.832], [0.0, 3.552, -2.832], [-4.614, 7.991, -2.209], [-3.076, 5.327, -2.209], [-1.538, 7.991, -2.209], [-1.538, 2.664, -2.209], [0.0, 5.327, -2.209], [0.0, 0.0, -2.209], [1.538, 2.664, -2.209], [-4.614, 7.991, -0.315], [-3.076, 5.327, -0.315], [-1.538, 7.991, -0.315], [-1.538, 2.664, -0.315], [0.0, 5.327, -0.315], [0.0, 0.0, -0.315], [1.538, 2.664, -0.315], [1.538, 0.888, 0.315], [-4.614, 6.215, 0.315], [-3.076, 8.879, 0.315], [-3.076, 3.552, 0.315], [-1.538, 6.215, 0.315], [3.076, 3.552, 0.315], [0.0, 3.552, 0.315], [1.538, 0.888, 2.203], [-4.614, 6.215, 2.203], [-3.076, 8.879, 2.203], [-3.076, 3.552, 2.203], [-1.538, 6.215, 2.203], [3.076, 3.552, 2.203], [0.0, 3.552, 2.203], [0.0, 1.776, 2.826], [-6.152, 7.103, 2.826], [-4.614, 9.767, 2.826], [0.0, 7.103, 2.826], [-3.076, 7.103, 2.826], [1.538, 4.44, 2.826], [-1.538, 4.44, 2.826], [-0.003, 1.787, 4.726], [-6.159, 7.1, 4.721], [-4.61, 9.769, 4.725], [-0.001, 7.107, 4.73], [-3.085, 7.097, 4.724], [1.539, 4.44, 4.728], [-1.525, 4.439, 4.715], [1.538, 0.886, 5.343], [-4.632, 6.222, 5.371], [-3.077, 8.866, 5.361], [-3.063, 3.566, 5.338], [-1.546, 6.213, 5.332], [3.081, 3.552, 5.353], [0.005, 3.557, 5.365], [1.532, 0.909, 7.218], [-1.552, 6.19, 7.22], [-3.013, 3.523, 7.227], [3.086, 3.569, 7.252], [-3.052, 8.866, 7.256], [-4.654, 6.222, 7.278], [-0.008, 3.578, 7.292], [0.024, 5.367, 7.809], [1.548, 2.675, 7.839], [-3.066, 10.63, 7.839], [-3.104, 5.361, 7.876], [-1.515, 2.659, 7.894], [-1.543, 7.932, 7.922], [-4.614, 8.019, 7.924], [0.162, 6.936, 9.486], [1.377, 2.494, 9.742], [-2.892, 10.499, 9.748], [-5.196, 8.346, 9.767], [-2.859, 7.199, 9.863], [-1.591, 4.868, 10.167], [-1.463, 2.159, 10.221], [-5.724, 6.554, 11.635], [0.523, 4.065, 11.718], [-1.066, 6.446, 11.983], [3.248, 1.868, 11.972], [0.54, 1.228, 12.086], [-2.996, 4.423, 12.39], [-1.539, 2.091, 13.659], [-3.134, 7.422, 13.624], [-5.029, 5.363, 14.071], [1.187, 2.691, 14.035], [-0.357, 5.155, 14.448], [-6.493, 7.813, 14.387], [-2.898, 4.475, 15.739], [-4.425, 9.786, 15.708], [-4.39, 6.926, 16.085], [1.784, 4.282, 16.119], [-1.694, 7.567, 16.495], [-0.125, 2.238, 16.497], [-0.33, 5.188, 17.776], [-6.475, 7.857, 17.755], [-3.782, 8.494, 18.16], [-2.238, 3.154, 18.161], [-3.728, 5.622, 18.544], [2.423, 2.953, 18.528], [-1.664, 7.577, 19.828], [-0.109, 2.255, 19.825], [-3.152, 10.061, 20.177], [-1.626, 4.736, 20.226], [-5.056, 8.026, 20.653], [1.095, 5.364, 20.668]]}}], "notes_on_the_results": {"notes": ["the search could add or remove atoms at the chemical potentials given, as if from a reservoir, and the interface energy includes what that gained; had the two crystals been their only source, with pure elements left over, the same cells would give 1.83 J/m², or less if those elements reacted in turn"]}, "run_times": ["structure search with the learned potential PET-MAD, 3 runs (68 to 163 atoms): 397 to 858 s each on 16 vCPUs (AMD EPYC).", "r²SCAN relaxation in our DFT code, 3 runs (68 to 163 atoms): 62 to 515 s each on 16 vCPUs (AMD EPYC, Intel Xeon).", "r²SCAN single point in our DFT code (68 atoms): 88 s on 16 vCPUs (AMD EPYC).", "r²SCAN single point in our DFT code, 2 runs (144 to 163 atoms): 119 to 192 s each on 16 vCPUs (AMD EPYC)."]}